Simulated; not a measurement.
{"formula": "V3Cu2N", "space_group": "P4_132", "property": "orbital make-up of the electronic states", "method": {"name": "r²SCAN, with Löwdin's projections of the states", "program": "our DFT code", "known_error": "In our tests on 61 crystals, our DFT code and VASP agreed within 0.05 eV on a centre and 1 point on a share nine times in ten, but another choice of orbitals often changes a share by 10 to 60% of itself, and typically moves a centre by 0.1 eV, or by 0.3 for an early metal's d and 0.7 for a metal's p."}, "notes": ["Our DFT code projects the states on free atoms' orbitals, made orthogonal by Löwdin's method, and our own script averages over energy, so counts and shares are approximate.", "A shell's centre is the mean energy of the middle 80% of its filled states, over all its element's atoms, and its marks are the means around their 10% and 90% points. Its count includes its share of the bonds, so a formally empty shell has one too.", "What a shell has below the lowest energy that is counted, as in the 2s bands of N, O and F, is left out, so its count can be short.", "Energies are from the Fermi level, and states are counted down to −12 eV. A shell may have gaps between its marks, so its centre is a mean and needn't be a level. Weight in a distant band can pull a mark far out, and the centre too.", "Densities of states are of both spins, and are converged to about 5%, except beside narrow peaks and in dips. Those at the Fermi level are averaged over about 0.1 eV, so beside a steep edge they take in its tail.", "The rest of the states lies in shells that aren't named, such as most elements' outer s, or in no orbital, as between the atoms. Most metals' empty p shells aren't projected on, so their neighbours' counts and shares take in part of that weight."], "structure": {"cell": {"a": 6.433}, "sites": [["V", "12d", 0.125, 0.2102, 0.4602], ["Cu", "8c", 0.0722, 0.0722, 0.0722], ["N", "4a", 0.375, 0.375, 0.375]], "relaxed_in": "r²SCAN", "starting_structure": "a calculated one from the Alexandria database"}, "values": {"filled_shells": {"V 3d": {"electrons_per_atom": 3.9, "centre_eV": -1.92, "lower_mark_eV": -5.5, "upper_mark_eV": -0.3}, "Cu 3d": {"electrons_per_atom": 9.6, "centre_eV": -3.37, "lower_mark_eV": -4.3, "upper_mark_eV": -1.9}, "N 2p": {"electrons_per_atom": 4.1, "centre_eV": -5.72, "lower_mark_eV": -7.1, "upper_mark_eV": -3.6}}, "states_at_the_fermi_level_per_eV_per_atom": 0.83, "mean_states_per_eV_per_atom_in_ranges_from_the_fermi_level": {"−1.5 to 0 eV": 0.94, "−0.3 to 0 eV": 0.86, "0 to 0.3 eV": 0.73, "0 to 1.5 eV": 0.66}, "shares_at_the_fermi_level_percent": {"V 3d": 75, "Cu 3d": 10, "N 2p": 2, "the rest": 13}, "states_at_the_fermi_level_per_eV_per_atom_of_its_element": {"V 3d": 1.25, "Cu 3d": 0.26, "N 2p": 0.1}}, "ground_state": {"method": "r²SCAN", "program": "our DFT code", "energy_above_hull_meV_per_atom": 39, "magnetic_order": "none"}, "notes_on_the_results": {"notes": ["Within 1.5 eV of the Fermi level the density of states, per eV and atom and averaged over about 0.1 eV, is highest (1.26) at −0.95 eV. It stays above half of that from −1.93 to +0.28 eV, which reaches beyond those 1.5 eV. Within 1.5 eV of the Fermi level it is lowest (0.32) at +0.60 eV."]}, "run_times": {"this_property": ["Our DFT code, r²SCAN single point with density of states (24 atoms, 6×6×6 k-mesh, 10×10×10 k-mesh for the density of states): 37 s on 16 vCPUs (AMD EPYC)."]}}